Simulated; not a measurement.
{"material": "amorphous Hf₅₀La₃₉Si₁₁ oxynitride with 13% N", "nominal_atomic_percent": {"Hf": 18.55, "La": 14.47, "N": 8.18, "O": 54.72, "Si": 4.08}, "how_its_cells_were_made": "The learned potential PET-MAD-S 1.6 cooled 6 melts of about 97 atoms (starting temperature 4300 to 4500 K) at 95 to 99 K/ps, with its pressure corrected to DFT's, to 45% of their starting temperature, and then to 300 K in a few ps. VASP, in r²SCAN+rVV10 without spin, then relaxed each glass's atoms and volume at 0 K. Springs kept the hot anions from pairing. So fast a quench leaves more disorder than a real glass has, and the composition may really crystallise or unmix.", "cell": "Number 3 of 6. One cell's values scatter about the glass's.", "atoms_in_the_cell": {"Hf": 18, "La": 14, "N": 8, "O": 53, "Si": 4}, "structure": {"method": "A learned potential's quench, last relaxed in r²SCAN+rVV10 by our DFT code.", "cubic_cell_side_angstrom": 11.123, "positions_angstrom": {"Hf": [[7.73, 6.6, 9.27], [8.3, 9.63, 10.68], [7.39, 3.18, 3.45], [9.83, 8.33, 3.17], [9.52, 5.4, 4.56], [10.01, 0.33, 8.41], [7.49, 6.37, 1.75], [7.79, 10.72, 2.65], [6.64, 4.73, 6.91], [4.59, 4.37, 9.51], [5.1, 5.84, 3.94], [1.54, 1.4, 6.56], [2.18, 7.3, 3.41], [8.31, 10.76, 5.93], [1.89, 6.43, 9.13], [7.44, 7.74, 5.52], [10.36, 0.53, 0.84], [6.14, 10.38, 8.33]], "La": [[10.24, 4.18, 7.9], [10.79, 6.82, 0.22], [4.56, 7.99, 0.37], [3.9, 3.96, 1.62], [0.31, 8.36, 6.59], [5.48, 0.71, 0.44], [1.08, 2.78, 10.44], [2.56, 10.91, 2.14], [4.21, 7.79, 6.9], [2.09, 9.95, 9.61], [2.38, 4.83, 5.99], [0.51, 3.07, 3.26], [8.12, 3.13, 10.7], [4.76, 1.7, 4.8]], "N": [[6.97, 3.07, 5.48], [9.14, 1.37, 6.8], [0.84, 0.03, 7.87], [8.09, 0.29, 0.74], [3.53, 8.59, 2.67], [3.14, 5.55, 3.46], [1.63, 7.79, 10.65], [7.06, 6.86, 7.29]], "O": [[8.05, 10.7, 8.91], [0.56, 6.11, 7.55], [4.03, 1.52, 2.14], [10.08, 2.13, 9.42], [1.72, 3.48, 1.42], [0.31, 5.01, 4.77], [6.31, 9.59, 10.34], [1.2, 0.54, 0.18], [7.31, 6.1, 4.13], [4.49, 9.28, 8.52], [2.58, 2.66, 4.96], [0.66, 5.08, 10.03], [4.92, 3.26, 7.59], [5.51, 3.16, 10.94], [0.01, 9.61, 4.38], [3.75, 10.29, 0.28], [10.14, 2.49, 0.95], [6.79, 1.32, 3.08], [0.47, 7.71, 2.41], [5.45, 8.01, 4.58], [3.54, 1.06, 7.06], [2.14, 8.19, 7.99], [0.39, 0.74, 2.64], [1.16, 3.14, 7.37], [9.32, 3.6, 3.71], [4.96, 5.47, 5.91], [5.24, 0.93, 9.07], [6.61, 0.81, 6.72], [10.21, 10.41, 10.32], [5.55, 6.57, 2.09], [6.75, 9.44, 6.57], [9.54, 7.43, 5.09], [2.24, 7.51, 5.36], [8.98, 5.14, 9.79], [3.29, 2.61, 9.38], [6.31, 5.09, 8.98], [7.58, 4.37, 1.62], [4.33, 10.52, 4.4], [0.39, 0.98, 5.0], [7.62, 3.15, 8.07], [6.81, 6.87, 11.01], [9.89, 10.23, 2.34], [9.14, 7.93, 9.85], [5.96, 9.75, 2.44], [9.44, 6.31, 2.61], [5.47, 3.91, 3.44], [9.13, 0.5, 4.15], [8.42, 8.4, 1.53], [8.73, 4.99, 6.34], [8.1, 9.33, 4.26], [3.5, 5.69, 8.15], [3.71, 5.56, 10.81], [9.6, 9.78, 6.97]], "Si": [[4.25, 1.92, 8.24], [7.65, 2.15, 6.77], [4.84, 9.23, 3.56], [10.72, 0.01, 3.92]]}}, "density": {"method": "The volume that VASP's r²SCAN+rVV10 gave after the learned potential's quench.", "known_error": "It was 4% from the measured density (root mean square) in 45 oxide glasses and dense films.", "g_per_cm3": 7.52}, "thermal_conductivity": {"method": "Calculated by the harmonic theory of Allen and Feldman, in r²SCAN+rVV10 without spin, by our plane-wave PAW DFT code. That relaxed the cell's atoms again at its volume, to 0.003 eV/Å, and found its force constants by perturbation theory, at 500 eV and Γ. They were interpolated to 4×4×4 wavevectors, with the long-ranged forces of the Born charges. A mode's diffusivity sums its couplings to the others by the heat flux, and we gave that sum's delta function a Gaussian's standard deviation of 1 meV, which is four spacings of the lower half of the modes. The modes have Bose–Einstein statistics, and the structure is frozen at every temperature. Anharmonicity, the long free paths of sound waves, any electrons' heat and a film's interfaces are left out.", "known_error": "It usually reads low, and it failed its check on films. For about 55 bulk oxide glasses at room temperature, it gave a median 0.8 of the measured value, and 0.65 to 1.1 for eight in ten. About a quarter of those were measured as diffusivities, which we multiplied by our own heat capacities. For 19 oxide and nitride films the median was 0.8 too, but that range was 0.5 to 1.6, and it predicted the changes between one laboratory's films no better than assuming none. In–Zn and In–Ga–Zn oxides read 0.45 to 0.75, and no oxide of Hf or Zr could be checked. Other temperatures are nearly unchecked, and the cold values can be much lower still, as Si₃N₄'s was at 100 K.", "at_300_k_w_per_m_k": 0.724, "along_x_y_and_z_at_300_k_w_per_m_k": [0.725, 0.729, 0.718], "by_temperature_w_per_m_k": {"100 K": 0.393, "150 K": 0.52, "200 K": 0.613, "250 K": 0.678, "300 K": 0.724, "400 K": 0.781, "500 K": 0.813, "600 K": 0.831}}, "dielectric_response": {"method": "Perturbation theory in r²SCAN+rVV10 by our DFT code, on a shifted 2×2×2 mesh, with the ions' part from the harmonic modes at Γ. One soft mode can dominate that part in a cell.", "known_error": "These weren't themselves checked against measurements. In 356 oxide cells both constants were a median 2% above those of a method in VASP, whose static constant erred by about 25% against measured oxides. That one was 1.6 to 1.8 times too high for five of nine films with much La or Zr, and only 0.4 to 0.6 of the four highest measured constants, those of Nb₂O₅, SrTa₂O₆, LaLuO₃ and a bismuth borate.", "electronic_dielectric_constant": 4.44, "static_dielectric_constant": 20.6, "mean_born_charges_e": {"Hf": 4.61, "La": 4.18, "N": -2.99, "O": -2.48, "Si": 3.4}}, "run_times": ["r²SCAN+rVV10 relaxation, perturbation theory with a field and Allen–Feldman sums in our DFT code (97 atoms): 942 s on 16 vCPUs (AMD EPYC)."]}